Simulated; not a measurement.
{"formula": "GdZrSb", "space_group": "I4/mmm", "property": "plasma frequency and Fermi velocity", "method": {"name": "r²SCAN+rVV10", "program": "The DFT code and BoltzTraP2 26.3.1", "known_error": "In our tests on 28 metals, its plasma frequencies missed the measured ones by 13% in the median and were mostly too high, most of all in the magnets Fe and FeSn, at 1.7 and 2.6 times the measured."}, "notes": ["BoltzTraP2 interpolated the bands from 335 irreducible k-points. The sums over the Fermi surface are at 300 K, without spin–orbit coupling. The plasma frequency is Drude's, unscreened. All electrons are taken to have one mean free path λ, which isn't calculated. Correlations that make electrons heavier are left out.", "These are the figures of the magnetic order that is given, and can change much with that order."], "caution": "The crystal's structure or ground state is in some doubt; see the notes after the results.", "values": {"plasma_frequency_eV": 3.35, "rms_fermi_velocity_1e5_m_per_s": 4.34, "resistivity_times_mean_free_path_1e-16_ohm_m2": 21.1, "lowest_plasma_frequency_eV": 2.22, "highest_plasma_frequency_eV": 3.79, "resistivity_times_mean_free_path_along_best_axis_1e-16_ohm_m2": 17.1, "resistivity_times_mean_free_path_along_worst_axis_1e-16_ohm_m2": 39.3, "spin_polarisation_of_current_percent": 36}, "structure": {"cell": {"a": 4.267, "c": 16.85}, "sites": [["Gd", "4e", 0, 0, 0.1787], ["Zr", "4c", 0, 0.5, 0], ["Sb", "4e", 0, 0, 0.3709]], "relaxed_in": "r²SCAN+rVV10", "starting_structure": "a calculated one from the Materials Project"}, "ground_state": {"method": "r²SCAN+rVV10", "program": "dft", "energy_above_hull_meV_per_atom": 0, "magnetic_order": "ferromagnetic", "kind_of_order_is_decided_in_this_method": false}, "notes_on_the_results": {"notes": ["The plasma frequency is 3.79 eV in the ab plane and 2.22 along c, with a root mean square of 3.35.", "The resistivity times λ is 17.1 × 10⁻¹⁶ Ω m² in the ab plane and 39.3 along c, with a harmonic mean of 21.1.", "The mean plasma frequency is 2.76 eV for the majority spin and 1.89 eV for the minority spin, which add in squares. In these sums the two spins have 0.23 and 0.35 states per eV and atom, with root-mean-square velocities of 5.65 and 3.17 × 10⁵ m/s. With one relaxation time, the current's spin polarisation is 36%, in favour of the majority spin.", "The remaining notes are on the crystal's structure and ground state.", "The magnetic order is undecided, since the lowest states are too close to rank with confidence.", "r²SCAN+rVV10 can choose the wrong magnetic order in a metal."]}, "run_times": {"this_property": ["r²SCAN+rVV10 single point with band energies, 5 runs (6 atoms, 576 k-points, spin-polarised): from 8 s (bands at 60 k-points) to 34 s (bands at 320 k-points) on 16 vCPUs (AMD EPYC), summing to 96 s.", "BoltzTraP2, band interpolation and Boltzmann transport, 3 runs (6 atoms): from 4 s (8 bands, 60 irreducible k-points) to 7 s (9 bands, 335 irreducible k-points) on 4 vCPUs (AMD EPYC), summing to 16 s.", "Together these used 27 vCPU-minutes."]}}